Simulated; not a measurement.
{"title": "Diffusion of Si through Ru₂Al₃, by Ru vacancies", "series": ["Guests in Ru₂Al₃, on the Ru site", "Si in intermetallic compounds, on a host atom's site"], "method": "Plane-wave PAW DFT in our DFT code, in a neutral periodic cell of the ideal crystal, of fixed size, at 0 K, with no zero-point energy or spin–orbit coupling. The learned potential PET-MAD-S 1.6 proposed starting structures, and gives none of the values. r²SCAN relaxed them with quicker settings: a 2×2×2 k-mesh, a smearing of 0.2 eV, coarser grids, larger cores for a host's late metals, and plane waves that fade out around 390 eV. r²SCAN's energies are single points at those structures, on a 5×5×5 mesh (interpolated from a coarser one) with that cutoff at 450 eV and a search for lower electronic and magnetic states, and are extrapolated from a smearing of 0.1 eV to none. PBEsol, RPBE and optB86b-vdW gave single points on the coarse mesh, with spin only where r²SCAN has moments and with those structures stretched to each one's own lattice, and take r²SCAN's correction for the mesh.", "search": "The potential found 28 forms and tried 133 paths between them. r²SCAN then made 18 relaxations, screened the saddles that could matter by single points, and made 11 climbing-image elastic bands, from bent starts. No saddle's vibrations were calculated. The search allows one vacancy, within 5.5 Å of the guest, and at most one host atom on a wrong site, so it leaves out clusters of vacancies. This is diffusion through the perfect lattice, while in a real film grain boundaries are often much faster.", "definitions": "The migration barrier is the highest saddle of the lowest path found on which the guest can travel without end, over the defect's lowest form. The pair has to travel as a whole, so the vacancy must also get round the guest, or leave it and come back. A binding energy is positive where the two attract. The activation energies are the highest saddle over the lone guest on its site, with and without the cost of making the vacancy, and hold at low temperature while few guests are paired. But where a vacancy costs less than the binding energy, most guests on these sites are paired in equilibrium, so the one with equilibrium vacancies counts from the pair, and equals the migration barrier. Clusters aren't allowed for. A guest that prefers another sort of site has to pay that difference too. A removed host atom goes to a reservoir at either of two limits. Each is where the host meets that pure element (hexagonal close-packed Ru; face-centred cubic Al) or, if that comes first, where the other element's vacancies cost nothing. Each method has its own limits, which are named as in r²SCAN. These are outer bounds, which ignore antisites, the host's other compounds and any that the guest would form. A relaxation volume is by how much the defect would swell the crystal at a fixed shape (which the bulk modulus also assumes), and directions are on the conventional cell's three axes.", "known_errors": "Against measurements, the main method's activation energies with equilibrium vacancies, taken at a pure element's chemical potential or midway between the two and not at these records' narrower limits, were 51% off on average (2.25 eV, and at worst 101% too high, for Mo in MoSi₂) for 10 cases in TiC, ZrC, NbC, NiAl, MoSi₂, TiSi₂, CoSi₂ and TiN, and 9 were too high. That misses our mark for the values. The other functionals erred alike. The cell's size and the search's limits explain a part. The rest, which wasn't tested, is probably that real samples are off stoichiometry, and diffuse by clusters of defects or along boundaries. So diffusion in a real film may be many decades faster. The barrier wasn't checked apart from the other terms. In tests, a final mesh 1.6 times as dense moved 9 barriers by 0.01 eV on average (0.4% of their size, and 0.03 eV at most), and 21 vacancies' formation energies by 0.03 eV on average (1.4% of their size, and 0.13 eV at most). Cells of twice the size moved 14 barriers by 0.09 eV on average (3.0% of their size, and 0.39 eV at most), and 12 vacancies' formation energies by 0.07 eV on average (2.3% of their size, and 0.29 eV at most). VASP in our DFT code's place moved 7 barriers by 0.01 eV on average (0.3% of their size, and 0.02 eV at most), and 4 vacancies' formation energies by 0.01 eV on average (0.3% of their size, and 0.02 eV at most). The search can miss a lower path or form. Of 53 routes that a test searched again, twice as hard and with other potentials, 4 ended with a saddle or a resting form over 0.1 eV lower, and 2 with one that much higher, by up to 23% of the barrier. Binding energies are less sure in proportion. The denser mesh moved 7 of them by 0.03 eV on average (9% of their size, and 0.06 eV at most), and the larger cells moved 10 by 0.04 eV (10%, and 0.14 eV at most).", "doubts": ["Some of these results are doubtful; see the notes after them."], "host": {"name": "Ru₂Al₃", "structure": "Os₂Al₃ type", "space_group": "I4/mmm (139)", "r²SCAN lattice constants, Å": [3.077, 3.077, 14.287], "r²SCAN bulk modulus, GPa": 194, "supercell": "125 sites, at least 13.01 Å from their images", "formation energy, eV per atom": {"r²SCAN": -0.77, "PBEsol": -0.67, "RPBE": -0.67, "optB86b-vdW": -0.67}, "r²SCAN mean Bader charges, e": {"Ru": -2.96, "Al": 1.98}, "r²SCAN chemical potentials, in eV from the pure elements'": {"Ru-rich": {"Ru": 0.0, "Al": -1.28}, "Al-rich": {"Ru": -1.91, "Al": 0.0}}}, "values": {"migration barrier, eV": {"PBEsol": 3.19, "RPBE": 2.97, "optB86b-vdW": 3.11}, "vacancy's formation energy, eV": {"against pure Ru": {"r²SCAN": 2.63, "PBEsol": 2.42, "RPBE": 2.33, "optB86b-vdW": 2.38}, "Ru-rich": {"r²SCAN": 2.63, "PBEsol": 2.42, "RPBE": 2.33, "optB86b-vdW": 2.38}, "Al-rich": {"r²SCAN": 0.71, "PBEsol": 0.74, "RPBE": 0.64, "optB86b-vdW": 0.71}}, "activation energy with equilibrium vacancies, eV": {"Ru-rich": {"PBEsol": 4.46, "RPBE": 4.19, "optB86b-vdW": 4.38}, "Al-rich": {"PBEsol": 3.19, "RPBE": 2.97, "optB86b-vdW": 3.11}}, "r²SCAN binding energy of a pair 4.66 Å apart, partly with the quicker settings, eV": 0.24, "the path's highest hop that moves the guest": {"in which": "the guest moves 2.84 Å and an atom of Al moves 2.7 Å", "its top over the lowest pair, eV": {"r²SCAN": 2.94, "PBEsol": 2.87, "RPBE": 2.66, "optB86b-vdW": 2.72}}, "directions": "That barrier is for travel within the (0 0 1) plane or any equivalent. No way in all three dimensions was established. A vacancy that goes further than 5.5 Å from the guest wasn't tried, and might open more directions at that barrier."}, "rates": {"about": "Each is log₁₀ of a rate in s⁻¹, as ν exp(−E/kT) with that functional's energy. ν is 4 THz, the frequency in a sine-shaped well of the limiting hop's r²SCAN height, length and mass. That leaves out the entropy and the number of equivalent hops, which can add two or more decades, and an error of 0.1 eV is 0.75 decades at 400 °C.", "one pair's passages over the highest saddle": {"100 °C": {"r²SCAN": -30.8, "PBEsol": -30.5, "RPBE": -27.5, "optB86b-vdW": -29.4}, "400 °C": {"r²SCAN": -11.5, "PBEsol": -11.3, "RPBE": -9.6, "optB86b-vdW": -10.7}, "800 °C": {"r²SCAN": -2.5, "PBEsol": -2.4, "RPBE": -1.4, "optB86b-vdW": -2.0}}}, "the lowest form, in r²SCAN": {"form": "The guest is on a site of Al, 0.17 Å from its centre. Empty or shared site: Ru (4.3 Å from the guest). An atom of Al (3.2 Å from the guest) stands on a site of Ru.", "guest's nearest atoms' distances, Å": {"Ru": [2.39, 2.39, 2.4, 2.4], "Al": [2.65, 2.77, 2.77, 2.81, 2.81, 3.07, 3.07, 3.08]}, "guest's Bader charge, e": 0.11, "guest's Bader volume, Å³": 13.6, "guest's moment, μB": 0.0, "relaxation volume, Å³": 1.3}, "the highest saddle, in r²SCAN": {"on a hop in which": "an atom of Ru moves 2.97 Å", "that atom's nearest atoms' distances, Å": {"Si": [2.32], "Al": [2.34, 2.39, 2.43]}, "guest's nearest atoms' distances, Å": {"Ru": [2.32, 2.38, 2.42, 2.46, 2.53, 2.55], "Al": [2.58, 2.72]}, "guest's Bader charge, e": 0.5, "guest's Bader volume, Å³": 11.4, "guest's moment, μB": 0.0, "relaxation volume, Å³": 6.1}, "path": {"about": "Energies here are r²SCAN's with the quicker settings, over form A, which is the lowest with the final ones. These hops can be repeated without end, and each round advances the guest by 2.18 Å along [1 -1 0] on average.", "forms": {"A": {"energy, eV": 0.0, "form": "The guest is on a site of Al, 0.17 Å from its centre. Empty or shared site: Ru (4.3 Å from the guest). An atom of Al (3.2 Å from the guest) stands on a site of Ru."}, "B": {"energy, eV": 0.23, "form": "The guest is on a site of Al, 0.25 Å from its centre. Empty or shared site: Ru (2.8 Å from the guest). An atom of Al (2.8 Å from the guest) stands on a site of Ru."}, "C": {"energy, eV": 0.68, "form": "The guest is on a site of Ru, 0.28 Å from its centre. Empty site: Ru (3.3 Å from the guest)."}, "D": {"energy, eV": 0.72, "form": "The guest is on a site of Al, 0.18 Å from its centre. Empty or shared site: Ru (2.6 Å from the guest). An atom of Al (2.7 Å from the guest) stands on a site of Ru."}}, "hops": [{"from": "B", "to": "C", "in which": "the guest moves 2.84 Å and an atom of Al moves 2.7 Å", "top, eV": 2.95}, {"from": "C", "to": "B", "in which": "the guest moves 2.84 Å and an atom of Al moves 2.7 Å", "top, eV": 2.95}, {"from": "B", "to": "D", "in which": "an atom of Ru moves 2.97 Å", "top, eV": 3.12}, {"from": "D", "to": "B", "in which": "an atom of Ru moves 2.97 Å", "top, eV": 3.12}, {"from": "B", "to": "B", "in which": "an atom of Al moves 3.37 Å", "top, eV": 2.65}]}, "notes_on_the_results": {"doubts": ["In r²SCAN the guest and a vacancy on the Ru sites still attract by 0.24 eV when 4.66 Å apart. If that comes from the cell's size, that site's solution, binding and activation energies are off by up to as much.", "A host atom's hop limits the path, and atoms can take wrong sites well under its top. Cycles with two host atoms on wrong sites weren't tried, so the barrier is an upper bound.", "The host's atoms are arranged otherwise in the lowest pair than round the lone vacancy. The other methods take r²SCAN's choice for each, which may itself make their binding energies differ."]}, "run_times": ["r²SCAN relaxation of the perfect supercell, in our DFT code (125 atoms): 48 s on 16 vCPUs (AMD EPYC).", "r²SCAN single points at the full cutoff, on the fine mesh with a search for lower electronic states, and on the coarse mesh, in our DFT code, 7 runs (124 to 125 atoms): 29 to 34 s each on one H100.", "single points in PBEsol, RPBE, optB86b-vdW, in our DFT code, 4 runs (124 to 125 atoms): 10 to 24 s each on one H100.", "relaxations of a reference crystal or molecule in each functional, in our DFT code, 8 runs (1 to 8 atoms): 5 to 53 s each on 8 vCPUs (AMD EPYC).", "a search for forms and paths with the learned potential PET-MAD-S 1.6, which only proposes structures (124 atoms): 2,173 s on 8 vCPUs (AMD EPYC).", "a stretch of the search for the lowest path, which is many r²SCAN relaxations and elastic bands, in our DFT code (124 atoms): 275 s on one H100.", "a search for single sites' forms with the learned potential PET-MAD-S 1.6, which only proposes structures, 2 runs (124 to 125 atoms): 97 to 248 s each on 4 vCPUs (AMD EPYC, Intel Xeon).", "r²SCAN relaxations of one site, in our DFT code, 2 runs (124 to 125 atoms): 49 to 99 s each on 8 vCPUs (AMD EPYC, AMD EPYC 9755)."]}